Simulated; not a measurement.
{"fragment": "SiI2", "formula": "SiI2", "covered_by": "F*, 14 in the cell, or 14.4 a nm²", "face": "CsCl-type RuSi(110)", "about": "Part of a network of reactions for the thermal atomic layer deposition of RuSi on itself. The slab was cut from the crystal at rev-vdW-DF2's lattice (a = 2.931 Å), and is 6.3 Å thick, with its lowest 50% of atoms held and Ru and Si outermost. In rev-vdW-DF2 it had the lowest surface energy of 8 endings of 5 low-index faces that aren't polar, each in its smallest cell, at chemical potentials midway between those of the film's equilibria with its two neighbouring solids. In rev-vdW-DF2's tests of this slab with Cl, CO and an adatom, a finer k-mesh than the energies' moved an energy of adsorption by up to 0.03 eV (1.5%), a wider cell (where the site was the same) by 0.02 eV (1.1%), and more held layers by 0.04 eV (2.2%), where the percentages are of those energies' mean size. The film is taken to be this form of the crystal, though it may grow in another, or be amorphous.", "method": "Plane-wave PAW DFT in our DFT code. rev-vdW-DF2 made the structures and vibrations, from starts that learned potentials proposed, and r²SCAN+rVV10, optB88-vdW and RPBE are single points on those structures. optB88-vdW is close kin to rev-vdW-DF2, so their agreement shows little. RPBE has no dispersion, so it binds large fragments too weakly, to the slab and to each other. A star marks what is adsorbed. Energies are electronic, with no zero-point energy unless they say so. PET-MAD ran with D3 dispersion. The slab is Ru32Si32, with its lowest 32 atoms held, in a cell of 0.97 nm² by 22.5 Å, with a dipole correction. Its k-mesh is 2×2 shifted for structures and 3×3 for energies, which are extrapolated from a Gaussian smearing of 0.2 eV. Each energy had a search for lower electronic states. rev-vdW-DF2's also tested for a magnet, and the other methods have spin only where it found one. In a bond or a structure the slab's atoms are marked (s) and the layer's (l), and z is from the slab's highest atom under the layer alone. Atoms count as bonded within 1.22 times the sum of their covalent radii plus 0.1 Å, and hollows of different stacking aren't told apart. Wavenumbers are with the slab held still, so by the reduced mass the stretch of a bond to one of its atoms is too low, by up to about half where that atom is much the lighter. The layer is held still too, so the stretch of a heavy atom's bond to one of its light atoms can be several times too low. The layer's copies are spectators, and whatever the equation names is added to them. Every structure has that same count, which stay whole on the slab but are arranged anew, and its energy is taken against the layer alone, as its own search arranged it, which needn't be the lowest way. What is added can squeeze the spectators into the rest of a small cell, which can cost more than on a wide face at this coverage. Only a metal atom that is added, bare or in a complex, may bond to spectators, and not if one of its ligands is their like. Any other bond to one counts as another species, and so as another step. Whether such a layer would form, or last at a process's temperature, isn't tested here.", "the_layer_alone_in_rev-vdW-DF2": {"copies_by_their_bonds": {"F to 1 Si": 8, "F to 1 Ru and 1 Si": 6}, "it_rebuilds_the_face": "It moves atoms of the slab by up to about 1.8 Å."}, "known_errors": ["Against 9 binding energies of H, O and small molecules on Ru, Rh and Ir, derived from measurements, the mean absolute error was 0.33 eV (29% of the mean size) in rev-vdW-DF2, 0.49 (43%) in r²SCAN+rVV10, 0.33 (29%) in optB88-vdW and 0.29 (25%) in RPBE. In rev-vdW-DF2, all of them were too strong. RPBE's error is mostly that of NH₃ and two alkanes, which it binds too weakly or not at all. In rev-vdW-DF2, 7 differences between them of over 0.2 eV (0.61 on average) were 25% off, and 100% had the right sign. So rev-vdW-DF2 missed our pass mark (0.2 eV and 25%, with differences under 50% off and 85% right in sign). Trends between faces are barely tested. No measured case had a halogen, a precursor or a large ligand, or was on Mo or a compound.", "That check is of clean faces. Among spectators only two values were checked, water's binding among O on Ru and CO's barrier to burning among O on Rh (with 0.44 of a layer, against the measured 0.5), and the mean absolute error was 0.18 eV (20% of the mean size) in rev-vdW-DF2, 0.33 (37%) in r²SCAN+rVV10, 0.18 (21%) in optB88-vdW and 0.27 (30%) in RPBE. These are too few for a pass.", "A lower arrangement may exist. A fragment that is no step's reactant has seldom had such a start.", "Of 161 random states and tops on covered faces, a search twice as long from another seed found one lower by over 0.1 eV for 29 (18%), by 1.12 eV at most, and only a higher one for 25. It found one for 1 of the 2 that had none.", "In 14 random cases with no spin in the narrower cells, VASP's r²SCAN+rVV10 gave the saddles' heights over their two ends within 0.008 eV of this program's on average (1.0% of their mean size), and 0.04 eV at worst."], "search": "The learned potential PET-MAD relaxed 128 starts, and then 64 changes to the lowest. Some were set aside, as a spectator rose out of contact with the slab (40 starts); one of the slab's atoms left its site (32 starts); it bonded to a spectator (20 starts); it broke up (1 start). Another learned potential relaxed the lowest again. DFT relaxed 5 of the proposed structures.", "reaction": "SiI2(g) → SiI2*", "its_energy_eV": {"clean": {"rev-vdW-DF2": -2.73, "r²SCAN+rVV10": -2.92, "optB88-vdW": -2.65, "RPBE": -1.45}}, "in_rev-vdW-DF2": {"bonded": "I to 1 Ru; Si to 2 Ru and 1 Si", "bonded_on_the_clean_face": "I to 1 Ru (×2); Si to 1 Ru", "bonds_to_the_slab_Å": {"I1–Ru(s)": [2.77], "Si2–Ru(s)": [2.38, 2.44], "Si2–Si(s)": [2.63]}, "own_bonds_Å": {"I1–Si2": 2.63, "Si2–I3": 2.45}, "bader_charge_e": 0.57, "bader_charges_e": {"I1": -0.09, "Si2": 0.96, "I3": -0.3}, "work_function_eV": {"the_layer_alone": 6.86, "with_it": 6.03}, "wavenumbers_cm-1": "44 68 82 95 106 122 258 278 422", "to_the_nearest_spectators_Å": ["I1–F(l) 2.96", "I1–F(l) 2.96", "Si2–F(l) 3.05"], "structure_Å": "I1 0.00 0.00 0.93; Si2 -1.30 2.21 0.34; I3 -1.64 2.98 2.65; Ru(s) 0.56 -0.63 -1.71; Si(s) 0.04 1.62 -1.84; Ru(s) -0.13 3.76 -1.13; Ru(s) -2.65 1.90 -1.59; F(l) 1.16 -2.35 -0.44; F(l) 1.75 2.34 1.44; F(l) -1.18 5.25 0.08"}, "doubts": ["Some of these results are doubtful; see the notes after them."], "notes_on_the_results": {"doubts": ["SiI2*, with the layer, moves an atom of the slab by about 2.33 Å, so it doesn't simply lie on the face as that was cut.", "In rev-vdW-DF2 3 of 5 starts of SiI2* didn't stay as they were. The lowest of those became SiI* + I*, 2.93 eV below the given state, which may be short-lived.", "In rev-vdW-DF2 3 of 5 starts of SiI2* on the clean face didn't stay as they were. The lowest of those became SiI* + I*, 0.40 eV below the given state, which may be short-lived.", "The layer itself may not last. In rev-vdW-DF2 a structure of it in which one of the slab's atoms left its site lay 0.85 eV lower, and was set aside."]}, "run_times": ["a search for a fragment's layers with the learned potential PET-MAD (84 atoms): 1,757 s on 16 vCPUs (AMD EPYC).", "anneals by molecular dynamics, and relaxations with a learned potential, and not DFT (78 atoms): 114 s on one shared H100.", "relaxations with a learned potential, and not DFT, 2 runs (78 to 81 atoms): 2 s each on one shared H100.", "rev-vdW-DF2 relaxation of a slab in our DFT code, 10 runs (78 to 81 atoms): 64 to 572 s each on 16 vCPUs (AMD EPYC, Intel Xeon).", "rev-vdW-DF2 single point on a slab in our DFT code, with a search for lower electronic states, 6 runs (78 to 81 atoms): 19 to 506 s each on 16 vCPUs (AMD EPYC, Intel Xeon).", "a search for a fragment's poses with the learned potential PET-MAD (67 atoms): 316 s on 16 vCPUs (AMD EPYC).", "a search for a fragment's poses among spectators with the learned potential PET-MAD (81 atoms): 1,049 s on 16 vCPUs (Intel Xeon).", "r²SCAN+rVV10 single point on a slab in our DFT code, with a search for lower electronic states, 3 runs (78 to 81 atoms): 123 to 159 s each on 16 vCPUs (AMD EPYC, Intel Xeon).", "optB88-vdW single point on a slab in our DFT code, with a search for lower electronic states, 3 runs (78 to 81 atoms): 43 to 100 s each on 16 vCPUs (AMD EPYC, Intel Xeon).", "RPBE single point on a slab in our DFT code, with a search for lower electronic states, 3 runs (78 to 81 atoms): 21 to 31 s each on 16 vCPUs (AMD EPYC, Intel Xeon).", "rev-vdW-DF2 force constants of an adsorbate by finite differences in our DFT code (81 atoms): 291 s on 16 vCPUs (AMD EPYC)."]}